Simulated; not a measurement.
{"formula": "FeAuI4", "space_group": "I-4", "property": "relaxed structure and formation energy", "method": {"name": "r²SCAN+U+rVV10 (U = 2.5 eV on Fe)", "program": "our DFT code", "known_error": "On oxides and halides with a U in our tests, it missed measured formation enthalpies by 0.03 eV per atom and volumes by 2% on average. Its competing phases and elements may have used any of our builds. Put on one zero, their energies agreed within 0.13 meV per atom in nine of ten, but about one magnetic run in fifty ended in another state."}, "notes": ["A learned potential took the relaxation's first steps, and DFT finished it. No distortion of lower symmetry was looked for, except any that an order of spins or orbitals brings, so the crystal may be unstable against one.", "The values with spin–orbit coupling rest on a further run, with no atom moved and the spins started along c. All the others leave it out. In our tests on six compounds, our DFT code and VASP differed by 0.01 eV per atom on average in the coupling's effect on the formation energy.", "The hull is built from a list of measured and predicted phases of these elements, in the same method. Most of those were relaxed by a learned potential and then loosely by DFT, which in a few left the potential's cell as it was.", "The energies of the metals with a U, and of O₂, F₂ and Cl₂, each have a shift that is fitted to measured formation enthalpies.", "The formation energy is relative to Fe's fitted energy, fcc Au and solid I₂.", "Its gap is called direct or indirect in the zone of the magnetic cell, which is twice as large as the crystal's primitive cell and folds its bands.", "In our tests on five chlorides and bromides, the gap in r²SCAN with a U was up to 1.5 eV too narrow.", "With spin–orbit coupling a gap in r²SCAN+U+rVV10 is usually too narrow, so it needn't be nearer the real one than the gap without.", "r²SCAN+U+rVV10 can choose the wrong magnetic order, or give one to a crystal that really has none."], "structure": {"cell": {"a": 6.129, "c": 11.67}, "sites": [["Fe", "2a", 0, 0, 0], ["Au", "2c", 0, 0.5, 0.25], ["I", "8g", 0.2287, 0.2643, 0.8784]], "relaxed_in": "r²SCAN+U+rVV10 (U = 2.5 eV on Fe)", "before_relaxation": {"source": "a calculated one, made by putting other elements into a structure from the Materials Project or the Crystallography Open Database and relaxing it with the learned potential PET-OMat", "space_group": "I-4", "cell": {"a": 6.566, "c": 11.741}, "sites": [["Fe", "2a", 0, 0, 0], ["Au", "2c", 0, 0.5, 0.25], ["I", "8g", 0.2273, 0.2321, 0.8784]]}}, "values": {"formation_energy_eV_per_atom": -0.133, "energy_above_hull_meV_per_atom": 104, "band_gap_eV": 1.03, "gap_is_direct": false, "least_direct_gap_eV": 1.06, "density_g_per_cm3": 5.76, "volume_Å3_per_atom": 36.53, "magnetic_order": "antiferromagnetic", "kind_of_order_is_decided_in_this_method": true, "net_moment_μB_per_formula_unit": 0.0, "formation_energy_with_spin_orbit_eV_per_atom": -0.116, "band_gap_with_spin_orbit_eV": 0.8, "dimensions_of_bonding": 3, "is_polar": false, "nearest_neighbours_Å": {"Fe–I": 2.57, "Au–I": 2.76}, "neighbours": {"Fe": "4 I at 2.57 Å [FeI₄ tetrahedron]", "Au": "4 I at 2.76 Å [AuI₄ tetrahedron, angles 107 to 114°]", "I": "1 Fe at 2.57 Å and 1 Au at 2.76 Å (Fe–I–Au 105°)"}, "lowest_mixture_of_other_formulas": [{"formula": "FeI2", "space_group": "C2/m", "share_of_atoms": 0.5, "formation_energy_eV_per_atom": -0.431, "structure_is_from": "the Materials Project"}, {"formula": "AuI3", "space_group": "P2_1/c", "share_of_atoms": 0.444, "formation_energy_eV_per_atom": -0.049, "structure_is_by_analogy": true}, {"formula": "Au", "share_of_atoms": 0.056}], "energy_above_that_mixture_meV_per_atom": 104}, "notes_on_the_results": {"notes": ["Through its 4 I, Fe shares corners with 4 Au. Through its 4 I, Au shares corners with 4 Fe.", "Another structure of this formula, one from OQMD in space group P-42c, lies 4 meV per atom above the crystal, which counts as a tie, and its volume is about 2% larger.", "Occupations of the d shells' natural orbitals, out of 1 for each spin, with U = 2.5 eV on Fe: Fe, majority 1.00 × 5 and minority 0.37, 0.30 × 2, 0.12, 0.11."]}, "run_times": {"relaxation_and_ground_state": ["Our DFT code, r²SCAN+U+rVV10 single point, 5 runs (6 atoms, spin-polarised): from 11 s (5×5×5 k-mesh, light settings) to 30 s (6×6×6 k-mesh) on 4 vCPUs (Intel Xeon), summing to 98 s.", "Our DFT code, r²SCAN+U+rVV10 single point, 4 runs (12 atoms, 64 k-points, spin-polarised, light settings): 7 to 20 s each on 16 vCPUs, summing to 60 s.", "Our DFT code, r²SCAN+U+rVV10 relaxation, 3 runs (spin-polarised): from 12 s (6 atoms, 75 k-points, 7 steps) to 47 s (12 atoms, 100 k-points, 4 steps) on 16 vCPUs (Intel Xeon), summing to 73 s.", "Our DFT code, r²SCAN+U+rVV10 single point (6 atoms, 5×5×5 k-mesh, light settings): 26 s on 4 vCPUs (Intel Xeon).", "Our DFT code, r²SCAN+U+rVV10 single point with band energies, 2 runs (12 atoms, 100 k-points, spin-polarised): 15 s (bands at 9 k-points) and 41 s (bands at 29 k-points) on 16 vCPUs (Intel Xeon).", "Our DFT code, r²SCAN+U+rVV10 single point with band energies (12 atoms, 16 k-points, bands at 9 k-points, spin-polarised): 32 s on 4 vCPUs (Intel Xeon).", "Our DFT code, r²SCAN+U+rVV10+SOC single point with band energies, 2 runs (12 atoms, 16 k-points): 16 s (with a search for the band edges over many further k-points) and 36 s (bands at 9 k-points) on 16 vCPUs (Intel Xeon).", "Together these used 75 vCPU-minutes."]}}